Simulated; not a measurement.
{"title": "CH₃Cl breaking its C–Cl bond, on bare MgO(100)", "sort": "an etchant's dissociation", "process": "chemical etching, by neutral molecules or atoms in a vacuum, with no ions, light or solvent", "equation": "the surface + CH₃Cl(g) → CH₃ (on 1 O) + Cl (on 1 Mg)", "notation": "A star marks an atom that is bound to the rest of the solid, a dot a dangling bond, and (g) one molecule or atom in the gas.", "surface": "bare MgO(100).", "molecules": ["CH₃Cl, chloromethane"], "series": [{"series": "A molecule breaks one of its bonds on a bare surface (the surface: bare MgO(100))", "what_changes": "the etchant", "here": "CH₃Cl"}, {"series": "A molecule breaks one of its bonds on a bare surface (the etchant: CH₃Cl)", "what_changes": "the surface and its site", "here": "bare MgO(100)"}], "method": {"slab": "The slab was cut from the bulk crystal, with 3 planes, of which the lowest is held. Its back is bare and relaxed. For this record DFT relaxed all but the 32 held atoms of the slab's 96 (Mg₄₈O₄₈), in a periodic cell of 11.87 by 11.87 Å at 90° (1.41 nm²) that is 22.5 Å high. The cell's sides and the held atoms' places were set beforehand, with our DFT code, another plane-wave PAW code.", "dft": "Plane-wave PAW DFT in VASP 6.6.1, with a cutoff of 500 eV, the Γ point alone, Gaussian smearing of 0.01 eV and a dipole correction. Each gas is one molecule in a box, at the same cutoff. The PAW datasets are VASP's C_GW_new, Cl_h, H_GW, Mg and O_GW_new, whose projectors are applied in real space on slabs. Structures were converged on r²SCAN+rVV10's own forces, to 0.03 eV/Å unless a doubt says otherwise, by our optimiser, in which a learned potential only chooses the next point. Each energy is then a single point from a fresh start, with its total moment held at a whole number. Where a closed shell on a slab had orbitals that polarise easily, or a narrow gap, a start with opposed moments was tried too, and a triplet if that won, if the gap was narrow or, in r²SCAN+rVV10, if one atom had filled and empty levels close together. A molecule with a small gap was tried at other total moments. Other methods began from r²SCAN+rVV10's moments, and on a slab kept an open shell's total. The lowest state is given, and that search can miss a lower one. The values in HSE06-D3(BJ), rev-vdW-DF2 and RPBE are such single points on r²SCAN+rVV10's structures, and not those methods' own minima or saddles. RPBE has no dispersion term, so can put a state that dispersion binds, as it does a large adsorbed molecule, far too high. Short launches in RPBE start each run, seed its spins, and print the charges of r²SCAN+rVV10's orbitals, which they then hold still. Their energies and forces, of which VASP can warn, aren't used. HSE06's exact exchange is on VASP's coarser grid (PRECFOCK = Fast), which by an estimate puts about 1% of such cases off by 0.02 to 0.05 eV, or over 10% of a small value.", "search": "Paths were searched with the potential PET-MAD (PET-MAD-S 1.6, learned from r²SCAN without spin), with D3(BJ) added. From 1 choice of reacting atoms it relaxed 95 poses with the bonds half made, tried to climb from 5 of them to saddles, and drove the bonds from 10 other starts, and found 10 paths, repeats included. 6 of the lowest paths were then tried in DFT. The record gives one that runs downhill from the gas if there is one, and otherwise the lowest, preferring those without side reactions. Each saddle has a negative curvature in DFT, and was followed down on both sides. A lower path, or another reaction altogether, may exist. Any barrier between the gas and the path's start wasn't searched for in DFT. Beside those counts, a second search from 21 new starts, with another learned potential, offered DFT two further paths. The path that is given came from it. The lowest product was sought from poses of the whole gas, and then by 209 relaxations in another learned potential, with the fragments set down at random sites or as in like cases' products. DFT relaxed 3 of the forms that those searches gave. The times that are listed leave out those searches' runs on the potentials.", "zero_point_terms": "They are harmonic, from the vibrations of 15 atoms at and around the reacting bonds, with all the others held. DFT's are from central differences of 0.03 Å, which soften the turning of an X–H, so that a free H₂'s or HF's reads up to about 200i cm⁻¹. "}, "known_errors": ["This sort of step hasn't been checked against measurements. Where 17 saddles from the same search were set against experiments, mostly for small molecules on silicon and metals, r²SCAN+rVV10's energy from the gas was off by 0.38 eV on average (70% of their mean size), and too low in 16. These checks, and any counts of repeated searches, are from calculations in our DFT code, another code. The quickest 26 of 28 steps that were searched afresh in both codes had the same sort of outcome, though in one a search found only a part of the path. Their r²SCAN+rVV10 barriers and other energies differed by a mean 0.018 eV (under 2%), and by at most 0.05 eV but for two reaction energies (0.13 and 0.28 eV), whose searches probably found different products. The other 2 weren't compared.", "In a random 44 steps with a whole barrier, a harder search from another seed moved that by a mean 0.04 eV (3%), and lowered no highest saddle by over 0.05 eV, but in two it found only a barrier 0.3 or 0.5 eV (5 or 48%) higher. Of eight with a partial or stray path, it lowered one by 1.05 eV (75% of those barriers' mean). Of 11 with no barrier, it gave a saddle in one. ", "Energies are electronic ones, extrapolated to no smearing, with no zero-point, thermal or entropy terms and no spin–orbit coupling. They hold for this slab and coverage, and the slab's size wasn't varied for this case.", "The usual search tries only some starts, at nearby pairs of sites, so for a dissociation it can miss a much easier route, such as an attack from another side or by a farther atom."], "reacting_bonds": {"mechanism_searched": "One C–Cl bond parts. The halves were drawn towards open atoms of the surface, but are free to end anywhere, or to part further.", "site_and_mechanism": "with Cl drawn to Mg and C to O", "bonds_to_break": ["Cl101–C97"], "pairs_that_the_search_drew_together": ["Mg65–Cl101", "O81–C97"]}, "outcome": "One saddle was found on the path.", "values": [{"quantity": "barrier", "definition": "The energy of the saddle less that of the path's start.", "eV": {"r²SCAN+rVV10": 1.75, "HSE06-D3(BJ)": 1.83, "rev-vdW-DF2": 1.7, "RPBE": 1.67}, "agreement": "The slab's 3 methods with dispersion span 0.13 eV, or 7% of r²SCAN+rVV10's value.", "zero_point_term_to_add_eV": {"r²SCAN+rVV10": -0.03}}, {"quantity": "saddle's energy from the gas", "definition": "The energy of the saddle less that of the reactants apart. It's negative where the saddle lies below the gas's level.", "eV": {"r²SCAN+rVV10": 1.35, "HSE06-D3(BJ)": 1.36, "rev-vdW-DF2": 1.38, "RPBE": 1.79}, "agreement": "The slab's 3 methods with dispersion agree on the sign, and span 0.03 eV, or 2% of r²SCAN+rVV10's value. RPBE, without dispersion, has the same sign as r²SCAN+rVV10.", "zero_point_term_to_add_eV": {"r²SCAN+rVV10": -0.02}}, {"quantity": "reverse barrier", "definition": "The energy of the saddle less that of the path's end.", "eV": {"r²SCAN+rVV10": 1.73, "HSE06-D3(BJ)": 1.85, "rev-vdW-DF2": 1.59, "RPBE": 1.46}, "agreement": "The slab's 3 methods with dispersion span 0.26 eV, or 15% of r²SCAN+rVV10's value.", "zero_point_term_to_add_eV": {"r²SCAN+rVV10": -0.07}}, {"quantity": "largest rise", "definition": "Each method's own largest rise from one state to a later one, between the reactants and the products, among the states that it calculated. In r²SCAN+rVV10 it's from the path's start to the saddle.", "eV": {"r²SCAN+rVV10": 1.75, "HSE06-D3(BJ)": 1.83, "rev-vdW-DF2": 1.7, "RPBE": 1.79}, "agreement": "The slab's 3 methods with dispersion span 0.13 eV, or 7% of r²SCAN+rVV10's value.", "zero_point_term_to_add_eV": {"r²SCAN+rVV10": -0.03}}, {"quantity": "adsorption energy", "definition": "The energy of the path's start less that of the reactants apart. It's negative where the gas binds, before it reacts. Only places near the reacting sites were searched.", "eV": {"r²SCAN+rVV10": -0.4, "HSE06-D3(BJ)": -0.47, "rev-vdW-DF2": -0.32, "RPBE": 0.12}, "agreement": "The slab's 3 methods with dispersion agree on the sign, and span 0.15 eV, or 37% of r²SCAN+rVV10's value. RPBE, without dispersion, has the opposite sign to r²SCAN+rVV10.", "zero_point_term_to_add_eV": {"r²SCAN+rVV10": 0.02}}, {"quantity": "reaction energy", "definition": "The energy of the path's end less that of the reactants apart. It's negative where the step releases energy. The product is the minimum in which this path ends, and may not be the lowest.", "eV": {"r²SCAN+rVV10": -0.38, "HSE06-D3(BJ)": -0.49, "rev-vdW-DF2": -0.21, "RPBE": 0.32}, "agreement": "The slab's 3 methods with dispersion agree on the sign, and span 0.28 eV, or 74% of r²SCAN+rVV10's value. RPBE, without dispersion, has the opposite sign to r²SCAN+rVV10.", "zero_point_term_to_add_eV": {"r²SCAN+rVV10": 0.05}}], "rate_constants": {"about": "log₁₀ of rates in s⁻¹ over one saddle at one site, by harmonic transition-state theory. Each takes its method's energies, and r²SCAN+rVV10's quantum vibrations of the atoms that the zero-point terms cover, with those under 50 cm⁻¹ raised to that. The spread is that of the methods with dispersion. It isn't the whole error, since tunnelling, other paths, anharmonic motion and the other atoms' entropy are left out. None is given where a barrier is too low for the theory, or from a molecule that the method binds by under 3kT. They haven't been checked against measurements, and aren't rates of growth or etching.", "tables": [{"of": "From the gas over the saddle. It's for a free site and an ideal gas at 1 Torr, and holds while adsorbed molecules mostly desorb again. None is given where they would mostly fill the site.", "rates": [{"celsius": 25, "log10_per_second": {"r²SCAN+rVV10": -20.8, "HSE06-D3(BJ)": -20.8, "rev-vdW-DF2": -21.3, "RPBE": -28.1}, "spread_in_decades": 0.5}, {"celsius": 250, "log10_per_second": {"r²SCAN+rVV10": -10.6, "HSE06-D3(BJ)": -10.7, "rev-vdW-DF2": -10.9, "RPBE": -14.9}, "spread_in_decades": 0.3}, {"celsius": 600, "log10_per_second": {"r²SCAN+rVV10": -5.1, "HSE06-D3(BJ)": -5.1, "rev-vdW-DF2": -5.2, "RPBE": -7.6}, "spread_in_decades": 0.1}]}, {"of": "From the path's start over the saddle. The molecule can desorb instead, so this doesn't rank gases by how readily they react.", "rates": [{"celsius": 25, "log10_per_second": {"r²SCAN+rVV10": -16.8, "HSE06-D3(BJ)": -18.2, "rev-vdW-DF2": -16.0, "RPBE": null}, "spread_in_decades": 2.2}, {"celsius": 250, "log10_per_second": {"r²SCAN+rVV10": -4.3, "HSE06-D3(BJ)": -5.1, "rev-vdW-DF2": -3.8, "RPBE": null}, "spread_in_decades": 1.3}, {"celsius": 600, "log10_per_second": {"r²SCAN+rVV10": 2.4, "HSE06-D3(BJ)": 1.9, "rev-vdW-DF2": 2.7, "RPBE": null}, "spread_in_decades": 0.8}]}, {"of": "Backwards from the path's end over the saddle. ", "rates": [{"celsius": 25, "log10_per_second": {"r²SCAN+rVV10": -15.5, "HSE06-D3(BJ)": -17.5, "rev-vdW-DF2": -13.1, "RPBE": -11.0}, "spread_in_decades": 4.4}, {"celsius": 250, "log10_per_second": {"r²SCAN+rVV10": -3.1, "HSE06-D3(BJ)": -4.3, "rev-vdW-DF2": -1.7, "RPBE": -0.5}, "spread_in_decades": 2.6}, {"celsius": 600, "log10_per_second": {"r²SCAN+rVV10": 3.5, "HSE06-D3(BJ)": 2.8, "rev-vdW-DF2": 4.3, "RPBE": 5.1}, "spread_in_decades": 1.5}]}]}, "notes": ["A separate search over sites and conformers found no product of this equation alone that lies more than 0.05 eV below this path's."], "states": {"about": "All of these are r²SCAN+rVV10's, unless a key names another method. An atom's number is its place in the cell, and a bonded neighbour is any atom within about 1.3 times the sum of the covalent radii, which at a saddle can be a mere contact. Energies count from the surface before the step, with any arriving gas far away. An imaginary wavenumber is from DFT's curvature along a direction that the optimiser's model gave, so its size is roughly a lower limit. Stiff vibrations are the harmonic ones above 1300 cm⁻¹, of the atoms around the reacting bonds alone. A slab's gap and edges are those of the whole thin slab at its k-points, surface states and underside included, so they aren't the material's own. Where a molecule has no bound empty level, its LUMO is a state of its box. The dipole is the whole cell's, and is positive where its positive end is on top. Bader's charges are from VASP's smooth valence density, in basins that critic2 found, and in tests lay up to 0.23 e from those of our DFT code (about 6% of Si's, and 10% of H's). ", "in_order": [{"state": "the surface before the step", "is": "a minimum", "bonded_neighbours_Å": {"Mg65": "O49 2.07, O93 2.10, O84 2.10, O96 2.10, O81 2.10", "O81": "Mg69 2.10, Mg66 2.10, Mg70 2.10, Mg65 2.10, Mg33 2.12"}, "bader_charges_e": {"Mg65": 1.67, "O81": -1.67}, "gap_eV": {"r²SCAN+rVV10": 4.07, "HSE06-D3(BJ)": 4.87}, "band_edges_from_the_vacuum_eV": {"r²SCAN+rVV10": {"highest_filled": -5.46, "lowest_empty": -1.39}, "HSE06-D3(BJ)": {"highest_filled": -6.11, "lowest_empty": -1.24}}, "dipole_e_Å": -0.01}, {"state": "the arriving gas", "is": "a molecule of CH₃Cl", "lengths_Å": {"Cl101–C97": 1.78}, "stiff_vibrations_per_cm": [1367, 1470, 1471, 3061, 3165, 3166], "bonded_neighbours_Å": {"C97": "H98 1.09, H99 1.09, H100 1.09, Cl101 1.78", "Cl101": "C97 1.78"}, "bader_charges_e": {"C97": 0.17, "Cl101": -0.28}, "homo_lumo_gap_eV": {"r²SCAN+rVV10": 7.01, "HSE06-D3(BJ)": 7.53}}, {"state": "the path's start", "is": "a minimum", "energy_eV": -0.4, "lengths_Å": {"Cl101–C97": 1.79, "Mg65–Cl101": 4.97, "O81–C97": 4.25}, "stiff_vibrations_per_cm": [1345, 1450, 1483, 3040, 3142, 3166], "bonded_neighbours_Å": {"Mg65": "O49 2.07, O93 2.09, O84 2.09, O96 2.10, O81 2.10", "O81": "Mg66 2.09, Mg70 2.10, Mg69 2.10, Mg65 2.10, Mg33 2.12", "C97": "H98 1.09, H99 1.09, H100 1.09, Cl101 1.79", "Cl101": "C97 1.79, Mg78 2.79"}, "bader_charges_e": {"Mg65": 1.67, "O81": -1.67, "C97": 0.09, "Cl101": -0.32, "sum over the atoms from the gas": -0.03}, "gap_eV": {"r²SCAN+rVV10": 4.06, "HSE06-D3(BJ)": 4.86}, "dipole_e_Å": 0.13}, {"state": "the saddle", "is": "a saddle", "energy_eV": 1.35, "lengths_Å": {"Cl101–C97": 2.48, "Mg65–Cl101": 5.77, "O81–C97": 3.33}, "imaginary_wavenumber_per_cm": 416, "stiff_vibrations_per_cm": [1375, 1430, 3070, 3222, 3256], "bonded_neighbours_Å": {"Mg65": "O49 2.09, O96 2.09, O84 2.09, O93 2.10, O81 2.11", "O81": "Mg66 2.09, Mg70 2.09, Mg33 2.10, Mg69 2.11, Mg65 2.11", "C97": "H98 1.08, H99 1.08, H100 1.08, Mg66 2.65", "Cl101": "none"}, "bader_charges_e": {"Mg65": 1.68, "O81": -1.66, "C97": 0.0, "Cl101": -0.71, "sum over the atoms from the gas": -0.39}, "gap_eV": {"r²SCAN+rVV10": 2.5, "HSE06-D3(BJ)": 3.13}, "dipole_e_Å": -1.69}, {"state": "the path's end", "is": "a minimum", "energy_eV": -0.38, "lengths_Å": {"Cl101–C97": 3.17, "Mg65–Cl101": 3.69, "O81–C97": 3.72}, "stiff_vibrations_per_cm": [1419, 1483, 1530, 2901, 3031, 3065], "bonded_neighbours_Å": {"Mg65": "O93 2.09, O96 2.10, O49 2.11, O84 2.11, O81 2.13", "O81": "Mg70 2.06, Mg33 2.07, Mg69 2.09, Mg65 2.13, Mg66 2.14", "C97": "H99 1.09, H100 1.10, H98 1.11, O82 1.45, Mg71 2.60", "Cl101": "Mg66 2.38"}, "bader_charges_e": {"Mg65": 1.68, "O81": -1.66, "C97": 0.46, "Cl101": -0.87, "sum over the atoms from the gas": -0.4}, "gap_eV": {"r²SCAN+rVV10": 3.55, "HSE06-D3(BJ)": 4.24}, "dipole_e_Å": -0.78}]}, "structures": {"about": "Positions in Å of the reacting groups and the atoms that hold them, with the vacuum along +z. The minima and saddles are r²SCAN+rVV10's. The slab is periodic in its plane, so two bonded atoms may be printed a cell apart.", "the path's start": "Mg33 13.33 13.34 8.11; O49 11.85 11.86 8.11; Mg65 11.85 11.85 10.18; Mg66 11.85 14.82 10.17; Mg69 14.82 11.86 10.19; Mg70 14.81 14.82 10.19; Mg71 14.82 17.79 10.19; Mg78 8.88 14.82 10.25; O81 13.33 13.34 10.24; O82 13.33 16.31 10.24; O84 13.33 10.38 10.23; O93 10.38 13.33 10.23; O96 10.36 10.37 10.23; C97 10.74 14.80 13.28; H98 10.93 14.85 14.35; H99 11.17 13.89 12.84; H100 11.10 15.69 12.77; Cl101 8.97 14.72 13.04", "the saddle": "Mg33 13.33 13.34 8.12; O49 11.85 11.86 8.11; Mg65 11.84 11.85 10.20; Mg66 11.80 14.77 10.19; Mg69 14.82 11.85 10.20; Mg70 14.86 14.78 10.18; Mg71 14.85 17.83 10.19; Mg78 8.87 14.82 10.20; O81 13.33 13.35 10.22; O82 13.34 16.31 10.33; O84 13.33 10.38 10.22; O93 10.36 13.33 10.21; O96 10.36 10.37 10.22; C97 13.10 16.10 12.08; H98 13.78 16.82 12.52; H99 13.37 15.05 12.22; H100 12.05 16.31 12.20; Cl101 12.62 15.65 14.47", "the path's end": "Mg33 13.31 13.35 8.15; O49 11.85 11.85 8.11; Mg65 11.83 11.86 10.22; Mg66 11.73 14.70 10.52; Mg69 14.81 11.85 10.19; Mg70 14.87 14.75 10.20; Mg71 14.89 17.87 10.17; Mg78 8.88 14.81 10.22; O81 13.35 13.35 10.21; O82 13.38 16.36 10.62; O84 13.33 10.37 10.22; O93 10.32 13.29 10.14; O96 10.36 10.36 10.22; C97 13.61 16.59 12.04; H98 14.37 17.37 12.22; H99 13.93 15.67 12.54; H100 12.69 16.89 12.54; Cl101 11.46 14.41 12.87"}, "run_times": ["search for the step's paths with the learned potential PET-MAD and D3(BJ) (101 atoms): 2,142 s on 16 vCPUs (AMD EPYC).", "starts for a second search with the learned potential PET-MAD and D3(BJ) (101 atoms): 227 s on 8 vCPUs (AMD EPYC).", "searches for saddles and their ends with a learned potential, and not DFT (101 atoms): 49 s on one shared H100.", "single points on a second search's paths with the learned potential PET-MAD and D3(BJ) (101 atoms): 62 s on 4 vCPUs (AMD EPYC).", "r²SCAN+rVV10 relaxation in VASP, with the learned potential PET-MAD choosing the steps, 7 runs (96 to 101 atoms): 243 to 1,122 s each on 32 vCPUs (AMD EPYC, Intel Xeon).", "r²SCAN+rVV10 single point in VASP, after a rough start in RPBE, 10 runs (96 to 101 atoms): 195 to 522 s each on 32 vCPUs (AMD EPYC, Intel Xeon).", "r²SCAN+rVV10 relaxation of a molecule in VASP, with the learned potential PET-MAD choosing the steps (5 atoms): 103 s on 8 vCPUs (AMD EPYC).", "r²SCAN+rVV10 single point of a molecule in VASP, after a rough start in RPBE (5 atoms): 135 s on 8 vCPUs (AMD EPYC).", "r²SCAN+rVV10 search for saddles and their ends in VASP, with the learned potential PET-MAD choosing the steps (101 atoms): 16,079 s on 32 vCPUs (AMD EPYC).", "rev-vdW-DF2 single point of a molecule in VASP, after a rough start in RPBE (5 atoms): 41 s on 8 vCPUs (AMD EPYC).", "RPBE single point of a molecule in VASP, after a rough start in RPBE (5 atoms): 19 s on 8 vCPUs (AMD EPYC).", "HSE06-D3(BJ) single point of a molecule in VASP, after a rough start in RPBE (5 atoms): 31 s on 8 vCPUs (AMD EPYC).", "rev-vdW-DF2 single point in VASP, after a rough start in RPBE, 4 runs (96 to 101 atoms): 152 to 439 s each on 16 vCPUs (AMD EPYC).", "RPBE single point in VASP, after a rough start in RPBE, 4 runs (96 to 101 atoms): 150 to 207 s each on 16 vCPUs (AMD EPYC).", "HSE06-D3(BJ) single point in VASP, after a rough start in RPBE, 4 runs (96 to 101 atoms): 214 to 415 s each on 32 vCPUs (AMD EPYC).", "r²SCAN+rVV10 force constants by finite differences in VASP, 4 runs (96 to 101 atoms): 4,100 to 6,507 s each on 32 vCPUs (AMD EPYC, Intel Xeon).", "r²SCAN+rVV10 force constants by finite differences in VASP (5 atoms): 600 s on 8 vCPUs (AMD EPYC)."]}